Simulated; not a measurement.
{"formula": "C12H16N2", "space_group": "P2_1/c", "property": "refractive index and optical absorption", "method": {"name": "r²SCAN+rVV10 by independent particles, moved to HSE06's gap, without excitons, local fields, phonons or spin–orbit coupling", "program": "dft", "known_error": "In our tests on three crystals of molecules or rare-gas atoms the refractive index was 6 to 9% too high, partly because their relaxed cells are denser than the measured ones."}, "notes": ["Local fields, which are strong in a molecule or a molecular ion, would lower the index most along its bonds, and can halve the birefringence.", "The onsets rest on HSE06's gap, which is too narrow in such crystals, and leave out excitons, which lower a real edge and so take back much of that error, or reverse it. In our two tests, that gap lay 0.3 and 0.4 eV above the measured edge of absorption.", "Coordinates of k are in the reciprocal axes of the conventional cell.", "The remaining notes are on the crystal's structure and ground state.", "In a crystal of molecules, the gap in r²SCAN+rVV10 was typically 35 to 45% narrower than by G₀W₀ in our tests."], "structure": {"cell": {"a": 7.09, "b": 8.14, "c": 10.563, "beta": 120.91}, "sites": [["C", "4e", 0.003, 0.079, 0.045], ["C", "4e", 0.1218, 0.0346, 0.2011], ["C", "4e", 0.1202, 0.2221, 0.0205], ["C", "4e", 0.2295, 0.6338, 0.4962], ["C", "4e", 0.22, 0.1417, 0.6317], ["C", "4e", 0.3649, 0.2437, 0.1078], ["H", "4e", 0.0369, 0.2595, 0.9055], ["H", "4e", 0.2188, 0.748, 0.4391], ["H", "4e", 0.2172, 0.1542, 0.7329], ["H", "4e", 0.1994, 0.0179, 0.5891], ["H", "4e", 0.3278, 0.6557, 0.6149], ["H", "4e", 0.3114, 0.5409, 0.4671], ["H", "4e", 0.4601, 0.1543, 0.1934], ["H", "4e", 0.4427, 0.2078, 0.5505], ["N", "4e", 0.2129, 0.0039, 0.3254]], "relaxed_in": "r²SCAN+rVV10", "starting_structure": "a measured one from the Crystallography Open Database"}, "values": {"refractive_index_at_long_wavelengths": 1.61, "electronic_permittivity": 2.6, "refractive_index_at_589_nm": 1.63, "refractive_index_at_589_nm_by_polarisation": {"at 3° from a": 1.58, "along b": 1.59, "nearly perpendicular to the ab plane": 1.71}, "birefringence_at_long_wavelengths": 0.129, "birefringence_at_589_nm": 0.137, "abbe_number": 60, "onset_of_direct_absorption_at_1_per_μm_eV": 7.01, "onset_above_band_gap_eV": 0.03, "onset_of_direct_absorption_at_10_per_μm_eV": 8.28, "direct_absorption_at_589_nm_per_μm": 0, "efficiency_of_an_ideal_solar_cell_0.5_μm_thick_by_direct_absorption_percent": 0.0}, "ground_state": {"method": "r²SCAN+rVV10", "program": "dft", "energy_above_hull_meV_per_atom": 220, "magnetic_order": "none"}, "notes_on_the_results": {"notes": ["Every transition is moved up by 1.15 eV, which makes the least direct gap 7.00 eV, as in HSE06. That is also its band gap, to within 0.02 eV.", "The transition across r²SCAN+rVV10's least direct gap, at the zone-boundary point k = (0.5, 0, 0), is weak: its Kane energy 2|p|²/m is 0.36 eV, as a mean over polarisations. The first transition at that point whose mean Kane energy is 1 eV or more lies 1.37 eV higher.", "Some polarisation reaches 1 per μm at 7.00 eV, and at 7.18 eV all of them do, a spread of 0.18 eV. The first polarisation lies at 52° from c and the last at 11° from a, 81° apart.", "Up to 14 eV, the mean ε₂, smoothed by 0.1 eV, has 5 peaks, of which the lowest in energy and the most prominent are 0.37 at 7.2 eV, 3.0 at 8.4 eV, 4.7 at 9.3 eV and 3.7 at 13.7 eV.", "The mean indices, the absorption, its onsets and the efficiency are from n and k averaged over the three principal polarisations, whose permittivities are the eigenvalues of the complex tensor. The electronic permittivity is the mean of those eigenvalues in the static limit, and so needn't be the mean index squared.", "The remaining notes are on the crystal's structure and ground state.", "Its volume ends 11% smaller than in the measured structure from which it began. The calculation leaves out thermal and zero-point expansion."]}, "run_times": {"this_property": ["HSE06 single point with band energies (60 atoms, 12 k-points, bands at 6 k-points): 26 s on 16 vCPUs (AMD EPYC).", "r²SCAN+rVV10 single point with independent-particle optics (60 atoms, 36 k-points, 216 bands, k·p interpolation between the k-points): 42 s on 16 vCPUs (AMD EPYC).", "r²SCAN+rVV10 single point with independent-particle optics (60 atoms, 36 k-points, 1 k-point for the optics, 100 empty bands): 20 s on 16 vCPUs (AMD EPYC).", "Together these used 23 vCPU-minutes."]}}